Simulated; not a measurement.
{"formula": "AgAlO2", "space_group": "I-42d", "property": "refractive index and optical absorption", "method": {"name": "r²SCAN by independent particles, moved to HSE06's gap, without excitons, local fields, phonons or spin–orbit coupling", "program": "dft", "known_error": "In our tests on 54 crystals with direct gaps over 1.2 eV, it missed the refractive index measured below the gap by 3% on average, while Abbe numbers were about a quarter too high, and absorption near the edge was often only half the measured."}, "notes": ["The onsets share the error of HSE06's gap. In our tests on 80 compounds of Cu or Ag, HSE06 missed the measured gap by 0.35 eV on average, and was usually too narrow.", "The remaining notes are on the crystal's structure and ground state.", "r²SCAN puts Cu's and Ag's filled d levels too high, so such a compound's gap is typically 0.8 to 1.5 eV too narrow, and can close."], "structure": {"cell": {"a": 4.981, "c": 8.158}, "sites": [["Ag", "4a", 0, 0, 0], ["Al", "4b", 0, 0, 0.5], ["O", "8d", 0.3572, 0.25, 0.125]], "relaxed_in": "r²SCAN", "starting_structure": "a guess, made by putting other elements into a known structure and scaling its cell"}, "values": {"refractive_index_at_long_wavelengths": 1.89, "electronic_permittivity": 3.56, "refractive_index_at_589_nm": 1.94, "refractive_index_at_589_nm_by_polarisation": {"across c": 1.95, "along c": 1.93}, "birefringence_at_long_wavelengths": 0.012, "birefringence_at_589_nm": 0.016, "abbe_number": null, "onset_of_direct_absorption_at_1_per_μm_eV": 2.77, "onset_above_band_gap_eV": 0.45, "onset_of_direct_absorption_at_10_per_μm_eV": 5.26, "direct_absorption_at_589_nm_per_μm": 0, "efficiency_of_an_ideal_solar_cell_0.5_μm_thick_by_direct_absorption_percent": 6.4}, "ground_state": {"method": "r²SCAN", "program": "dft", "energy_above_hull_meV_per_atom": 84, "magnetic_order": "none"}, "notes_on_the_results": {"notes": ["Every transition is moved up by 1.21 eV, which makes the least direct gap 2.64 eV, as in HSE06. The band gap in HSE06 is 2.32 eV, and without phonons nothing is absorbed between the two.", "The transition across r²SCAN's least direct gap, at Γ, is weak: its Kane energy 2|p|²/m is 0.25 eV, as a mean over polarisations (0.00 across c and 0.75 along c). The first transition at that point whose mean Kane energy is 1 eV or more lies 2.62 eV higher.", "Some polarisation reaches 1 per μm at 2.66 eV, and at 2.90 eV all of them do, a spread of 0.24 eV. By axis, it is first reached at 2.90 eV across c and 2.66 eV along c.", "Up to 10 eV, the mean ε₂, smoothed by 0.1 eV, has a peak of 4.4 at 8.9 eV.", "The mean index rises by 0.0581 from 656 to 486 nm, for an Abbe number of 16.2, which doesn't count, since the crystal absorbs at or near those wavelengths.", "Sunlight (AM1.5G) offers 8.6 mA/cm² above the band gap of 2.32 eV, of which a film 500 nm thick on a mirror, with no reflection at its front, absorbs 3.5 by direct transitions. With only the radiative loss of a perfect absorber with that gap, a film's efficiency would be 6.4%. With so indirect a gap a real film also absorbs with a phonon's help, as silicon does, and could be far more efficient.", "The remaining notes are on the crystal's structure and ground state.", "The crystal lies 84 meV per atom above another structure of this formula, a measured one (COD 1509232) in space group P6_3/mmc."]}, "run_times": {"this_property": ["HSE06 single point with band energies (8 atoms, 6×6×6 k-mesh, bands at 2 k-points): 20 s on 16 vCPUs (AMD EPYC).", "r²SCAN single point with independent-particle optics (8 atoms, 200 k-points, 100-point k-mesh for the optics, 58 bands, k·p interpolation between the k-points): 28 s on 4 vCPUs (AMD EPYC).", "r²SCAN single point with independent-particle optics (8 atoms, 200 k-points, 1 k-point for the optics, 11 empty bands): 9 s on 4 vCPUs (AMD EPYC).", "Together these used 7.8 vCPU-minutes."]}}